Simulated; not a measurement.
{"formula": "La2B8O15", "space_group": "P2/c", "property": "effective masses", "method": {"name": "r²SCAN without spin–orbit coupling or phonons, as the bare bands' conductivity masses, averaged over each edge's carriers at 300 K", "program": "The DFT code and BoltzTraP2 26.3.1"}, "notes": ["A carrier's mass is the harmonic mean over directions.", "The distance to the next band is the least at one k-point, among the states within 0.1 eV of the edge.", "A density-of-states mass gives the effective density of states at 300 K, and can lie under the conductivity mass where a band isn't parabolic.", "Values are capped at 50 mₑ. A heavier mass is only rough, and the interpolation's noise can make it far too light.", "Coordinates of k are in the reciprocal axes of the conventional cell.", "The remaining notes are on the crystal's structure and ground state.", "The gap in r²SCAN is typically 20 to 30% too narrow, by our tests."], "caution": "Some of these results are doubtful; see the notes after them.", "values": {"electron_mass_mₑ": "over 50", "electron_masses_by_direction_mₑ": {"along b": "over 50", "along c": "over 50", "normal to the bc plane": "over 50"}, "electron_density_of_states_mass_mₑ": 45, "effective_density_of_conduction_states_at_300_K_per_cm3": 7.5e+21, "conduction_bottom_at": "Γ", "distance_to_the_next_conduction_band_eV": 0.0, "hole_mass_mₑ": 4.1, "hole_masses_by_direction_mₑ": {"along c": 1.6, "along b": 12, "normal to the bc plane": "over 50"}, "hole_density_of_states_mass_mₑ": 7.0, "effective_density_of_valence_states_at_300_K_per_cm3": 4.6e+20, "valence_top_at": "Γ", "distance_to_the_next_valence_band_eV": 0.13}, "structure": {"cell": {"a": 9.203, "b": 4.221, "c": 12.517, "beta": 116.62}, "sites": [["La", "4g", 0.1444, 0.2339, 0.4475], ["B", "4g", 0.1072, 0.2862, 0.7043], ["B", "4g", 0.2838, 0.2305, 0.2345], ["B", "4g", 0.4048, 0.2823, 0.8733], ["B", "4g", 0.4157, 0.2081, 0.087], ["O", "2e", 0, 0.8467, 0.25], ["O", "4g", 0.0295, 0.2412, 0.5792], ["O", "4g", 0.1418, 0.3788, 0.2355], ["O", "4g", 0.2755, 0.1185, 0.7644], ["O", "4g", 0.2889, 0.2734, 0.123], ["O", "4g", 0.3407, 0.3085, 0.9607], ["O", "4g", 0.4266, 0.3777, 0.3388], ["O", "4g", 0.4454, 0.1277, 0.5916]], "relaxed_in": "r²SCAN", "starting_structure": "a calculated one from the Materials Project"}, "ground_state": {"method": "r²SCAN", "program": "dft", "energy_above_hull_meV_per_atom": 10, "magnetic_order": "none"}, "notes_on_the_results": {"notes": ["Electrons, whose edge lies at Γ: 87 mₑ along b, 180 along c and 2200 normal to the bc plane, with a harmonic mean of 170. Their density-of-states mass, with all bands and valleys, is 44.9 mₑ. At the edge's own wavevector, the next band lies 0.02 eV higher. Among the states within 0.1 eV of the edge, that vertical distance falls to zero.", "Holes, whose edge lies at Γ: 1.56 mₑ along c, 12.1 along b and 300 normal to the bc plane, with a harmonic mean of 4.12. Their density-of-states mass, with all bands and valleys, is 6.99 mₑ. At the edge's own wavevector, the next band lies 0.34 eV lower. Among the states within 0.1 eV of the edge, that vertical distance falls to about 0.13 eV.", "HSE06 puts the conduction bottom at zone-boundary point k = (0.5, 0, 0), so the electrons' masses may differ from these.", "HSE06 puts the valence top at zone-boundary point k = (0.5, 0, 0), so the holes' masses may differ from these.", "With spin–orbit coupling the conduction bottom is at the zone-boundary point k = (0.5, 0, 0), so the electrons' masses may differ from these."], "on_the_method": {"known_error": "We have no test on bands as narrow as its electrons' and holes', whose masses depend strongly on the functional, and whose real carriers often hop as small polarons."}}, "run_times": {"this_property": ["r²SCAN single point with band energies, 6 runs (50 atoms, 24 k-points): from 16 s (bands at 39 k-points) to 86 s (bands at 320 k-points) on 16 vCPUs, summing to 5.0 min.", "BoltzTraP2, band interpolation and Boltzmann transport (50 atoms, 34 bands, 801 irreducible k-points): 38 s on 4 vCPUs (AMD EPYC).", "Together these used 82 vCPU-minutes."]}}